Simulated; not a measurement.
{"fragment": "NH2NH", "formula": "H3N2", "covered_by": "O*, 6 in the cell, or 5.9 a nm²", "face": "Ru(0001)", "about": "Part of a network of reactions for the thermal atomic layer deposition of Ru on itself. The slab was cut from the crystal at rev-vdW-DF2's lattice (a = 2.711, c = 4.276 Å), and is 6.4 Å thick, with its lowest 50% of atoms held. In rev-vdW-DF2's tests of this slab with Cl, CO and an adatom, a finer k-mesh than the energies' moved an energy of adsorption by up to 0.01 eV (0.5%), a wider cell (where the site was the same) by 0.01 eV (0.6%), and more held layers by 0.07 eV (3.3%), where the percentages are of those energies' mean size.", "method": "Plane-wave PAW DFT in our DFT code. rev-vdW-DF2 made the structures and vibrations, from starts that learned potentials proposed, and r²SCAN+rVV10, optB88-vdW and RPBE are single points on those structures. optB88-vdW is close kin to rev-vdW-DF2, so their agreement shows little. RPBE has no dispersion, so it binds large fragments too weakly, to the slab and to each other. A star marks what is adsorbed. Energies are electronic, with no zero-point energy unless they say so. PET-MAD ran with D3 dispersion. The slab is Ru64, with its lowest 32 atoms held, in a cell of 1.02 nm² by 22.5 Å, with a dipole correction. Its k-mesh is 2×2 shifted for structures and 3×3 shifted for energies, which are extrapolated from a Gaussian smearing of 0.2 eV. Each energy had a search for lower electronic states. rev-vdW-DF2's also tested for a magnet, and the other methods have spin only where it found one. In a bond or a structure the slab's atoms are marked (s) and the layer's (l), and z is from the slab's highest atom under the layer alone. Atoms count as bonded within 1.22 times the sum of their covalent radii plus 0.1 Å, and hollows of different stacking aren't told apart. Wavenumbers are with the slab held still, so by the reduced mass the stretch of a bond to one of its atoms is too low, by up to about half where that atom is much the lighter. The layer is held still too, so the stretch of a heavy atom's bond to one of its light atoms can be several times too low. The layer's copies are spectators, and whatever the equation names is added to them. Every structure has that same count, which stay whole on the slab but are arranged anew, and its energy is taken against the layer alone, as its own search arranged it, which needn't be the lowest way. What is added can squeeze the spectators into the rest of a small cell, which can cost more than on a wide face at this coverage. Only a metal atom that is added, bare or in a complex, may bond to spectators, and not if one of its ligands is their like. Any other bond to one counts as another species, and so as another step. Whether such a layer would form, or last at a process's temperature, isn't tested here.", "the_layer_alone_in_rev-vdW-DF2": {"copies_by_their_bonds": {"O to 3 Ru": 6}}, "known_errors": ["Against 9 binding energies of H, O and small molecules on Ru, Rh and Ir, derived from measurements, the mean absolute error was 0.33 eV (29% of the mean size) in rev-vdW-DF2, 0.49 (43%) in r²SCAN+rVV10, 0.33 (29%) in optB88-vdW and 0.29 (25%) in RPBE. In rev-vdW-DF2, all of them were too strong. RPBE's error is mostly that of NH₃ and two alkanes, which it binds too weakly or not at all. In rev-vdW-DF2, 7 differences between them of over 0.2 eV (0.61 on average) were 25% off, and 100% had the right sign. So rev-vdW-DF2 missed our pass mark (0.2 eV and 25%, with differences under 50% off and 85% right in sign). Trends between faces are barely tested. No measured case had a halogen, a precursor or a large ligand, or was on Mo or a compound.", "That check is of clean faces. Among spectators only two values were checked, water's binding among O on Ru and CO's barrier to burning among O on Rh (with 0.44 of a layer, against the measured 0.5), and the mean absolute error was 0.18 eV (20% of the mean size) in rev-vdW-DF2, 0.33 (37%) in r²SCAN+rVV10, 0.18 (21%) in optB88-vdW and 0.27 (30%) in RPBE. These are too few for a pass.", "A lower arrangement may exist. A fragment that is no step's reactant has seldom had such a start.", "Of 161 random states and tops on covered faces, a search twice as long from another seed found one lower by over 0.1 eV for 29 (18%), by 1.12 eV at most, and only a higher one for 25. It found one for 1 of the 2 that had none.", "In 14 random cases with no spin in the narrower cells, VASP's r²SCAN+rVV10 gave the saddles' heights over their two ends within 0.008 eV of this program's on average (1.0% of their mean size), and 0.04 eV at worst."], "search": "The learned potential PET-MAD relaxed 72 starts, and then 32 changes to the lowest. Another learned potential relaxed the lowest again. DFT relaxed 3 of the proposed structures.", "reaction": "2 NH3(g) → NH2NH* + 1.5 H2(g)", "its_energy_eV": {"covered": {"rev-vdW-DF2": 0.12, "r²SCAN+rVV10": 0.12, "optB88-vdW": 0.15, "RPBE": 1.25, "range": "1.13 eV, 276% of their mean size (0.03 eV without RPBE)", "signs": "agree"}, "clean": {"rev-vdW-DF2": 0.04, "r²SCAN+rVV10": 0.05, "optB88-vdW": 0.08, "RPBE": 1.09}}, "rise_from_the_clean_face_eV": {"rev-vdW-DF2": 0.08, "r²SCAN+rVV10": 0.06, "optB88-vdW": 0.07, "RPBE": 0.16, "range": "0.10 eV, of values near zero (0.02 eV without RPBE)", "signs": "agree"}, "in_rev-vdW-DF2": {"bonded": "N to 2 Ru; N to 1 Ru", "bonded_on_the_clean_face": "N to 2 Ru; N to 1 Ru", "bonds_to_the_slab_Å": {"N1–Ru(s)": [2.08, 2.08], "N3–Ru(s)": [2.2]}, "own_bonds_Å": {"N1–H2": 1.03, "N1–N3": 1.45, "N3–H4": 1.03, "N3–H5": 1.03}, "bader_charge_e": -0.15, "bader_charges_e": {"N1": -0.66, "H2": 0.38, "N3": -0.68, "H4": 0.4, "H5": 0.4}, "work_function_eV": {"the_layer_alone": 5.8, "with_it": 4.71}, "wavenumbers_cm-1": "198 225 388 393 516 629 713 893 1059 1202 1290 1540 3274 3315 3366", "to_the_nearest_spectators_Å": ["N1–O(l) 2.83", "N1–O(l) 2.84", "H5–O(l) 3.75"], "structure_Å": "N1 0.00 0.00 1.61; H2 0.53 0.28 2.44; N3 -1.22 -0.69 1.95; H4 -1.02 -1.55 2.48; H5 -1.85 -0.07 2.49; Ru(s) 0.84 -0.99 -0.01; Ru(s) -0.41 1.26 0.00; Ru(s) -1.85 -1.05 -0.13; O(l) -1.83 2.11 1.15; O(l) 0.78 -2.69 1.13; O(l) -4.58 2.16 1.21"}, "run_times": ["a search for a fragment's layers with the learned potential PET-MAD (82 atoms): 707 s on 16 vCPUs (AMD EPYC).", "anneals by molecular dynamics, and relaxations with a learned potential, and not DFT (70 atoms): 83 s on one shared H100.", "relaxations with a learned potential, and not DFT, 2 runs (70 to 75 atoms): 1 s each on one shared H100.", "rev-vdW-DF2 relaxation of a slab in our DFT code, 7 runs (70 to 75 atoms): 28 to 61 s each on 16 vCPUs (AMD EPYC).", "rev-vdW-DF2 single point on a slab in our DFT code, with a search for lower electronic states, 3 runs (70 to 75 atoms): 16 to 571 s each on 16 vCPUs (AMD EPYC, Intel Xeon).", "a search for a fragment's poses with the learned potential PET-MAD (69 atoms): 149 s on 16 vCPUs (AMD EPYC).", "a search for a fragment's poses among spectators with the learned potential PET-MAD (75 atoms): 180 s on 16 vCPUs (Intel Xeon).", "r²SCAN+rVV10 single point on a slab in our DFT code, with a search for lower electronic states, 2 runs (70 to 75 atoms): 106 to 214 s each on 16 vCPUs (AMD EPYC, Intel Xeon).", "optB88-vdW single point on a slab in our DFT code, with a search for lower electronic states, 2 runs (70 to 75 atoms): 38 to 43 s each on 16 vCPUs (AMD EPYC).", "RPBE single point on a slab in our DFT code, with a search for lower electronic states, 2 runs (70 to 75 atoms): 28 to 52 s each on 16 vCPUs (AMD EPYC).", "rev-vdW-DF2 force constants of an adsorbate by finite differences in our DFT code (75 atoms): 390 s on 16 vCPUs (AMD EPYC)."]}